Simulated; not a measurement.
{"formula": "BaSrMgSi2O7", "space_group": "P2_1", "property": "elastic stiffness", "method": {"name": "r²SCAN, from the stresses under strains of about 1% with the atoms relaxed, at 0 K", "program": "dft", "known_error": "In our tests of r²SCAN on semiconductors and insulators without moments, the bulk modulus was typically 6% from the measured one (167 crystals), and the shear modulus 4%, mostly too high (57)."}, "notes": ["The constants are the independent ones, in Voigt's notation, with x along a and y in the plane of a and b.", "The first three moduli are a polycrystal's, as Hill's means of Reuss's and Voigt's bounds, and they give the sound speeds and the Debye temperature. The hydrostatic bulk modulus is a single crystal's, in the limit of zero pressure. The minimum conductivity is Cahill's estimate of what vibrations alone would carry in the same solid fully disordered, at high temperature, and isn't the crystal's.", "An elastically stable crystal can still have unstable vibrations.", "The remaining notes are on the crystal's structure and ground state.", "The gap in r²SCAN is typically 20 to 30% too narrow, by our tests."], "values": {"bulk_modulus_GPa": 92.0, "shear_modulus_GPa": 45.6, "young_modulus_GPa": 117, "poisson_ratio": 0.29, "elastically_stable": true, "elastic_constants_GPa": {"C11": 139, "C12": 59.1, "C13": 62.0, "C22": 152, "C23": 69.7, "C33": 158, "C44": 55.3, "C55": 46.0, "C66": 42.1, "C15": -2.4, "C25": 1.6, "C35": -2.9, "C46": 0.5}, "density_g_per_cm3": 3.98, "hydrostatic_bulk_modulus_GPa": 91.7, "bulk_modulus_bounds_GPa": [91.7, 92.3], "shear_modulus_bounds_GPa": [45.4, 45.9], "universal_anisotropy_index": 0.07, "bulk_over_shear_modulus": 2.02, "young_moduli_along_x_y_z_GPa": [106, 112, 116], "linear_compressibilities_along_x_y_z_per_TPa": [4.35, 3.47, 3.09], "longitudinal_sound_speed_km_per_s": 6.2, "transverse_sound_speed_km_per_s": 3.39, "mean_sound_speed_km_per_s": 3.78, "debye_temperature_K": 461, "minimum_lattice_thermal_conductivity_W_per_m_K": 1.2}, "structure": {"cell": {"a": 5.275, "b": 8.122, "c": 8.126, "beta": 90.91}, "sites": [["Ba", "2a", 0.0131, 0, 0.0881], ["Sr", "2a", 0.0042, 0.6662, 0.4162], ["Mg", "2a", 0.4979, 0.8335, 0.747], ["Si", "2a", 0.4446, 0.4708, 0.6016], ["Si", "2a", 0.4562, 0.1952, 0.8767], ["O", "2a", 0.2397, 0.6911, 0.1273], ["O", "2a", 0.2513, 0.9727, 0.4045], ["O", "2a", 0.2953, 0.4111, 0.4347], ["O", "2a", 0.3109, 0.0274, 0.8189], ["O", "2a", 0.3122, 0.642, 0.6613], ["O", "2a", 0.3357, 0.2551, 0.0503], ["O", "2a", 0.3492, 0.3333, 0.7404]], "relaxed_in": "r²SCAN", "starting_structure": "a calculated one from the Materials Project"}, "ground_state": {"method": "r²SCAN", "program": "dft", "energy_above_hull_meV_per_atom": 1, "magnetic_order": "none"}, "run_times": {"this_property": ["r²SCAN relaxation in a fixed cell for the elastic constants, 9 runs (24 atoms, 54 k-points): from 18 s (2 steps) to 47 s (5 steps) on 16 vCPUs (AMD EPYC), summing to 5.0 min."]}}